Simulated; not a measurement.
{"formula": "C10H15As5Cu2FeI2", "space_group": "P-1", "property": "spin–orbit splittings at the band edges", "method": {"name": "r²SCAN with spin–orbit coupling", "program": "dft", "known_error": "In our tests on 11 semiconductors with no atom heavier than tellurium, r²SCAN's split-off energies were typically 5% under the measured ones (in Carrier and Wei, arXiv:cond-mat/0403409), while its gaps are usually too narrow, and its spin splittings have had only one test against measurement (Sakano et al., arXiv:1205.3005)."}, "notes": ["The bands, and so the gap, were made self-consistent with spin–orbit coupling, with no atom moved.", "The crystal has an inversion, which with time reversal keeps every level twofold, so no band's spins are split.", "Coordinates of k are in the reciprocal axes of the conventional cell.", "The remaining notes are on the crystal's structure and ground state.", "r²SCAN binds monovalent Cu in halides too weakly against divalent Cu and the metal, by 0.3 to 0.5 eV for each Cu atom in our tests against measurement. So it makes the real CuCl, CuBr and CuI unstable, and halides with less Cu too stable.", "r²SCAN+rVV10 puts Cu's and Ag's filled d levels too high, so such a compound's gap is typically 0.6 to 1.1 eV too narrow, and can close."], "values": {"r²SCAN_gap_without_the_coupling_eV": 1.75, "r²SCAN_gap_with_the_coupling_eV": 1.71, "valence_top_at": "Γ", "conduction_bottom_at": "near k = (−0.38, 0.4, 0.29)", "valence_spin_splitting_meV": 0, "valence_spin_splitting_coefficient_α_eV_Å": 0, "conduction_spin_splitting_meV": 0, "conduction_spin_splitting_coefficient_α_eV_Å": 0}, "structure": {"cell": {"a": 8.311, "b": 10.793, "c": 11.477, "alpha": 71.62, "beta": 82.79, "gamma": 78.48}, "sites": [["Fe", "2i", 0.2309, 0.282, 0.2888], ["Cu", "2i", 0.1212, 0.0454, 0.1037], ["Cu", "2i", 0.4397, 0.9335, 0.8955], ["C", "2i", 0.0458, 0.7105, 0.4855], ["C", "2i", 0.0419, 0.439, 0.2985], ["C", "2i", 0.076, 0.3543, 0.4199], ["C", "2i", 0.1193, 0.5257, 0.7572], ["C", "2i", 0.1881, 0.4894, 0.2411], ["C", "2i", 0.203, 0.5859, 0.1166], ["C", "2i", 0.2448, 0.3514, 0.4369], ["C", "2i", 0.313, 0.4356, 0.3269], ["C", "2i", 0.3335, 0.2806, 0.5504], ["C", "2i", 0.4814, 0.4679, 0.3092], ["As", "2i", 0.0568, 0.1158, 0.2894], ["As", "2i", 0.1343, 0.2697, 0.0966], ["As", "2i", 0.2847, 0.0478, 0.4101], ["As", "2i", 0.413, 0.2854, 0.1001], ["As", "2i", 0.4885, 0.8648, 0.7082], ["H", "2i", 0.0121, 0.1974, 0.5781], ["H", "2i", 0.104, 0.6445, 0.4308], ["H", "2i", 0.1041, 0.4922, 0.8575], ["H", "2i", 0.1427, 0.7335, 0.5273], ["H", "2i", 0.14, 0.5629, 0.05], ["H", "2i", 0.1467, 0.6859, 0.119], ["H", "2i", 0.1975, 0.4446, 0.7286], ["H", "2i", 0.1842, 0.6099, 0.7303], ["H", "2i", 0.2834, 0.1925, 0.6048], ["H", "2i", 0.3311, 0.5881, 0.0825], ["H", "2i", 0.3236, 0.3449, 0.6089], ["H", "2i", 0.433, 0.6134, 0.6358], ["H", "2i", 0.4643, 0.2496, 0.5293], ["H", "2i", 0.4714, 0.5104, 0.7869], ["H", "2i", 0.4804, 0.5559, 0.3376], ["I", "2i", 0.1354, 0.0842, 0.8585], ["I", "2i", 0.3969, 0.8629, 0.1426]], "relaxed_in": "r²SCAN+rVV10", "starting_structure": "a measured one from the Crystallography Open Database"}, "ground_state": {"method": "r²SCAN+rVV10", "program": "dft", "energy_above_hull_meV_per_atom": 80, "magnetic_order": "none"}, "notes_on_the_results": {"notes": ["Without the coupling, neither edge is a threefold level that lies clear of the other bands, so no split-off energy is given."]}, "run_times": {"this_property": ["r²SCAN single point, 2 runs (70 atoms): 10 s (12 k-points) and 31 s (45 k-points) on 16 vCPUs (AMD EPYC).", "r²SCAN single point with band energies, 3 runs (70 atoms, 12 k-points): from 16 s (bands at 15 k-points) to 72 s (bands at 74 k-points) on 16 vCPUs (AMD EPYC), summing to 2.0 min.", "r²SCAN+SOC single point with band energies (70 atoms, 12 k-points, with a search for the band edges over many further k-points): 70 s on 16 vCPUs (AMD EPYC).", "Together these used 62 vCPU-minutes."]}}